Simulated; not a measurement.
{"formula": "TbPdIn", "space_group": "P-62m", "property": "surface energy and work function", "of": {"face": "(1 1 -2 1)", "terminations": ["PdIn, with Tb at 0.47 Å beneath it as cut", "2 Pd, with 2 Tb at 0.25 Å beneath it as cut"]}, "method": {"name": "r²SCAN on a slab", "program": "our DFT code", "known_error": "In our r²SCAN tests, work functions were 0.2 eV too low on average and up to 0.7 (37 faces of 16 crystals), and five elements' mean surface energies within 21% of measurement; compounds' are untested."}, "notes": ["The surface stress is rough: in our test on one face of a metal, it went from 0.8 to 1.9 N/m with the mesh and the thickness.", "The slab's two sides differ, so its energy and stress are their means, and any pair of numbers is in the order of the terminations.", "The slab is bare and stoichiometric. A learned potential (PET-OMat) chose its cut and starting positions, from which r²SCAN relaxed it, with its middle held. A reconstruction may have been missed, and no other thickness was tried.", "The remaining notes are on the crystal's structure and ground state.", "Tb is calculated as trivalent, with its 4f electrons held in the core, so their moment and levels are left out. Its PAW file is pslibrary's, regenerated with an added f projector that was set by agreement with VASP."], "caution": "The crystal's structure or ground state is in some doubt; see the notes after the results.", "values": {"mean_surface_energy_J_per_m2": 1.13, "work_function_eV": [4.03, 3.59], "mean_tensile_surface_stress_averaged_over_directions_N_per_m": 1.1, "outer_atoms_move_out_from_slab_middle_A": [{"Pd": -0.11, "In": 0.04}, {"Pd": -0.25}]}, "structure": {"cell": {"a": 7.697, "c": 3.818}, "sites": [["Tb", "3f", 0.4085, 0, 0], ["Pd", "1a", 0, 0, 0], ["Pd", "2d", "1/3", "2/3", 0.5], ["In", "3g", 0.7412, 0, 0.5]], "relaxed_in": "r²SCAN", "starting_structure": "a calculated one from the Materials Project", "slab": {"atoms": 36, "thickness_A": 10.8, "surface_cell": {"a": 8.59, "b": 8.59, "gamma": 101.8}}}, "ground_state": {"method": "r²SCAN", "program": "our DFT code", "energy_above_hull_meV_per_atom": 0, "magnetic_order_without_4f_moments": "none"}, "notes_on_the_results": {"notes": ["The cut breaks 12.5 Tb–In (3.19 to 3.35 Å), 9.7 Tb–Pd (3.01 to 3.14 Å) and 6.9 Pd–In (2.76 to 2.90 Å) bonds per nm², for the two new faces together.", "The remaining notes are on the crystal's structure and ground state.", "Learned potentials relaxed some other structures of this formula and put them higher, and DFT didn't calculate them, so one may still be lower."]}, "run_times": {"this_property": ["The learned potential PET-OMat, first guess at the structure, which DFT may not use (9 atoms): 8 s on 4 vCPUs (AMD EPYC).", "The learned potential PET-OMat, screening and relaxations of candidate slabs, 3 runs (at most 112 atoms): from 63 s (1 face) to 3.9 min (9 faces) on 16 vCPUs, summing to 6.6 min.", "Our DFT code, r²SCAN relaxation in a fixed cell, 5 runs (cell with vacuum, 5 steps): from 33 s (18 atoms, 50 k-points) to 80 s (36 atoms, 30 k-points) on 16 vCPUs (AMD EPYC), summing to 4.7 min.", "Our DFT code, r²SCAN single point, 6 runs: from 48 s (18 atoms, 120 k-points, cell with vacuum) to 85 s (36 atoms, 60 k-points, cell with vacuum) on 16 vCPUs (AMD EPYC), summing to 6.4 min.", "Our DFT code, r²SCAN single point, 3 runs (9 atoms): from 2.3 min (1,176 k-points) to 2.6 min (1,200 k-points) on 4 vCPUs (AMD EPYC), summing to 7.3 min.", "Together these used 5.2 vCPU-hours.", "These runs were for 5 cuts of its faces together."]}}